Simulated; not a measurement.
{"film": "amorphous LaAlO₃", "guest": "Nb", "charge": "+5", "method": "Plane-wave PAW DFT in our DFT code, at Γ, in fixed periodic cells with one added atom of the guest. Many starts were proposed by a learned potential, and r²SCAN found every structure here, with a cutoff of 330 eV, coarse grids and a held total spin. Energies are single points at those structures, with a free spin and the program's search for lower electronic states, in r²SCAN, r²SCAN+rVV10 and PBEsol at 570 eV, and in HSE06 and DD-PBE0 at 510 eV. (The cutoffs are smooth, and the program's warnings quote their upper ends, 10% higher.) Another method may prefer another site, spin or path than r²SCAN's. DD-PBE0 is PBE0 with 1/ε∞ of exact exchange, here 0.29. A full shell with a wide gap was tested for a magnetic state only in r²SCAN. There is no spin–orbit coupling, and no thermal or zero-point term. A cell's highest filled and lowest empty Kohn–Sham levels are given where they lie at the guest, shifted for its images, which can put them outside the gap.", "cells": "The film is modelled by 6 periodic cells, with no surface, which were chosen from 8 for a low energy and a wide gap. First the learned potential PET-MAD-S 1.6 quenched them from the melt at a median rate of about 60 K/ps, with springs to keep hot anions from pairing. r²SCAN, in an earlier build of our DFT code, then aged each by keeping whichever of over 100 local disturbances lowered it, and r²SCAN+rVV10 relaxed it to zero stress. This record uses 2 of them.", "check_against_measurements": "This film and charge haven't been checked. In the method's main check, which it missed, singly charged ions' barriers in SiO₂ and As₂Se₃ were about a quarter too low. Six looser comparisons were from 56% too low to 31% too high, and four disputed or doubtful measurements were missed by factors of 2 to 9.", "known_errors": "Cells' barriers scatter by a median 21% of their mean. A missed chain leaves a barrier too high, and a missed site too low. Searched twice as hard from another seed, 11 barriers under 2.8 eV moved by a mean of 7% (37% at worst). Higher ones are usually too high: 11 moved by a mean of 12% (39% at worst), mostly downwards. The RPA, at r²SCAN's structures, differed from 113 full shells' barriers by a mean of 4%, and VASP's r²SCAN from 14 barriers by 1%. In cells four times as large, 9 barriers at charge +1 moved by a mean of 1.4%, and 3 other saddles weren't found again. Real films have rarer and deeper traps, and other defects, than a few small cells do.", "film_alone": {"atoms_in_a_cell": {"Al": 21, "La": 21, "O": 63}, "density_g_per_cm3": 4.99, "r²SCAN_permittivity_at_Γ_as_a_median_of_three_cells": {"static": 16.14, "optical": 3.48}, "gap_at_Γ_eV": {"r²SCAN": 4.15, "r²SCAN+rVV10": 4.06, "PBEsol": 3.61, "HSE06": 5.2, "DD-PBE0": 6.3}}, "definitions": "A cell's barrier is the highest top on the lowest chain of hops found that takes the guest from its lowest site to a site at least 10 Å away, and counts from the lowest site. The search, in r²SCAN, pulled the guest from the low sites in many directions, ran elastic bands between some of them, converged the saddles that mattered, and relaxed to both sides of each. The other methods were run only at the first site and r²SCAN's one or two highest tops, so they can miss their own highest. It's that atom's own barrier, with no field and no other defect. The charge is the whole cell's, and the barrier has no correction for its images. The film's strain energy is that of its atoms as they stand, with the guest taken away, over the untouched film. Its lasting change compares the last site with the first, each emptied and relaxed. Two of the film's atoms count as bonded up to 0.33 Å over their covalent radii's sum, unless both are Si, Ge, B or P and they share two or more N, O or C neighbours. A bond is listed as broken or made only if their distance also changes by over 0.5 Å, and a metal's contacts with metals, Si or Ge aren't listed.", "this_charge's_mean_energy_over_the_stablest_at_mid-gap_eV": {"r²SCAN": 0.0, "HSE06": 0.0}, "mean_barrier_eV": {"r²SCAN": 4.82, "r²SCAN+rVV10": 4.84, "PBEsol": 4.46, "HSE06": 4.77, "DD-PBE0": 4.85}, "methods_spread_percent_of_r²SCAN's": 8, "methods_agree_on_the_cells'_order": true, "rates": {"about": "log₁₀ of the rate a second of such a move, from each method's mean barrier, with an assumed prefactor of 10¹³ a second, no field, and the film and the charge unchanged. An error of 0.2 eV is 1.5 powers of ten at 400 °C.", "100 °C": {"r²SCAN": -52.1, "r²SCAN+rVV10": -52.4, "PBEsol": -47.2, "HSE06": -51.4, "DD-PBE0": -52.5, "r²SCAN's_slowest_and_fastest_cells": [-58.3, -45.9]}, "400 °C": {"r²SCAN": -23.1, "r²SCAN+rVV10": -23.2, "PBEsol": -20.4, "HSE06": -22.7, "DD-PBE0": -23.3, "r²SCAN's_slowest_and_fastest_cells": [-26.5, -19.6]}}, "by_cell": {"cell 1": {"search": "10 paths that a learned potential proposed, 302 pulls and 11 bands met 237 sites and 46 converged saddles, in 21,390 force calls, of which the last 5,464 gained little or nothing. It had gone on from a lower site that was found after it first ended.", "barrier_eV": {"r²SCAN": 4.36, "r²SCAN+rVV10": 4.38, "PBEsol": 4.2, "HSE06": 4.44, "DD-PBE0": 4.53}, "r²SCAN": {"lowest_site": {"film's_bonds_changed": {"broken": {"Al–O": 2, "La–O": 16}, "made": {"Al–O": 3, "La–O": 18}}, "neighbours_Å": "O 1.82, O 1.95, O 1.99, O 2.07, O 2.09, O 2.23", "guest's_Bader_charge_e": 2.85, "cell's_moment_μB": 0, "lowest_empty_level": {"over_the_film's_valence_edge_eV": 2.58, "share_on_the_guest": 0.56}, "film's_strain_energy_eV": 14.29, "atoms_within_3.6_Å_of_the_guest_xyz": "O 1.74 0.28 -0.47; O 0.37 -0.95 1.66; O -0.26 1.76 0.87; O -0.13 -1.66 -1.24; O -2.08 -0.01 -0.20; O -0.34 1.04 -1.94; Al 2.09 -1.35 1.99; Al 0.93 2.22 -2.25; La -2.02 2.64 -0.81; La -2.02 -0.66 -2.71; La 2.14 2.56 1.22; Al -3.43 0.24 0.98; Al -0.90 -3.27 -1.14; O 2.98 0.17 1.99"}, "highest_top": {"distance_from_the_lowest_site_Å": 6.6, "film's_bonds_changed_since_then": {"broken": {"Al–O": 5, "La–O": 15}, "made": {"Al–O": 3, "La–O": 19}}, "neighbours_Å": "O 1.80, O 1.83, O 1.88, O 1.90", "guest's_Bader_charge_e": 2.61, "cell's_moment_μB": 0, "lowest_empty_level": {"over_the_film's_valence_edge_eV": 1.83, "share_on_the_guest": 0.52}, "film's_strain_energy_eV": 13.84, "atoms_within_3.6_Å_of_the_guest_xyz": "O 0.09 -0.70 -1.66; O 1.63 -0.41 0.72; O -1.15 -1.26 0.79; O -0.77 1.67 -0.48; O -0.74 1.33 2.54; O 1.89 1.85 -1.52; La -2.42 0.10 -1.90; La 0.93 2.78 1.22; La 0.47 -0.75 3.17; La 0.55 -3.22 -0.48; La 3.05 -0.19 -1.73; Al -2.92 -1.41 1.41"}, "hops": [{"top_eV": 1.87, "neighbours_at_the_top_Å": "O 1.89, O 1.94, O 1.97, O 2.07, O 2.08, O 2.26", "next_site_eV": 1.11, "neighbours_there_Å": "O 1.84, O 1.93, O 1.96, O 2.00, O 2.01", "guest_moves_Å": 0.7, "film's_largest_move_Å": 2.4, "lesser_sites_passed": 2}, {"top_eV": 3.62, "top_is": "the highest point of a pull or a band, as no saddle converged", "neighbours_at_the_top_Å": "O 1.80, O 1.84, O 1.86, O 1.93", "next_site_eV": 2.04, "neighbours_there_Å": "O 1.88, O 1.88, O 1.89, O 1.94, O 2.09", "guest_moves_Å": 1.2, "film's_largest_move_Å": 1.7}, {"top_eV": 2.97, "neighbours_at_the_top_Å": "O 1.81, O 1.87, O 1.94, O 1.99, O 2.13", "next_site_eV": 0.74, "neighbours_there_Å": "O 1.87, O 1.89, O 1.91, O 2.01, O 2.19, O 2.29", "guest_moves_Å": 2.4, "film's_largest_move_Å": 2.0, "lesser_sites_passed": 1}, {"top_eV": 3.97, "neighbours_at_the_top_Å": "O 1.84, O 1.85, O 1.94, O 2.04, O 2.05", "next_site_eV": 2.45, "neighbours_there_Å": "O 1.85, O 1.88, O 1.93, O 1.98, O 2.10", "guest_moves_Å": 2.7, "film's_largest_move_Å": 2.2, "lesser_sites_passed": 2}, {"top_eV": 4.36, "neighbours_at_the_top_Å": "O 1.80, O 1.83, O 1.88, O 1.90", "next_site_eV": 2.37, "neighbours_there_Å": "O 1.82, O 1.91, O 1.97, O 1.99, O 2.08", "guest_moves_Å": 4.0, "film's_largest_move_Å": 4.1, "lesser_sites_passed": 7}, {"top_eV": 3.93, "neighbours_at_the_top_Å": "O 1.80, O 1.98, O 2.01, O 2.05, O 2.24, O 2.34, O 2.47", "next_site_eV": 3.9, "neighbours_there_Å": "O 1.80, O 1.96, O 2.02, O 2.05, O 2.10, O 2.38, O 2.82", "guest_moves_Å": 1.4, "film's_largest_move_Å": 1.5, "lesser_sites_passed": 2}], "film's_bonds_changed_at_the_end": {"broken": {"Al–O": 4, "La–O": 23}, "made": {"Al–O": 3, "La–O": 21}}, "lasting_change_in_the_film_eV": 0.35}}, "cell 2": {"search": "10 paths that a learned potential proposed, 269 pulls and 11 bands met 271 sites and 66 converged saddles, in 25,011 force calls, of which the last 4,680 gained little or nothing. It had gone on from a lower site that was found after it first ended.", "barrier_eV": {"r²SCAN": 5.28, "r²SCAN+rVV10": 5.31, "PBEsol": 4.71, "HSE06": 5.1, "DD-PBE0": 5.16}, "r²SCAN": {"lowest_site": {"film's_bonds_changed": {"broken": {"La–O": 17}, "made": {"Al–O": 2, "La–O": 12}}, "neighbours_Å": "O 1.83, O 1.92, O 1.92, O 1.97, O 2.17, O 2.62", "guest's_Bader_charge_e": 2.79, "cell's_moment_μB": 0, "lowest_empty_level": {"over_the_film's_valence_edge_eV": 2.54, "share_on_the_guest": 0.59}, "film's_strain_energy_eV": 13.48, "atoms_within_3.6_Å_of_the_guest_xyz": "O -0.81 -1.64 0.02; O 1.87 -0.05 -0.41; O -0.29 0.71 -1.76; O 0.15 1.32 1.46; O -2.02 0.74 0.25; O 1.31 -1.33 1.84; Al -1.61 1.35 1.86; Al 2.76 -1.08 0.83; Al -0.26 -0.35 -3.22; O 0.17 -1.96 -2.72; La -3.29 -1.32 0.56; La 2.32 1.60 -2.22"}, "highest_top": {"distance_from_the_lowest_site_Å": 3.6, "film's_bonds_changed_since_then": {"broken": {"Al–O": 3, "La–O": 18}, "made": {"Al–O": 3, "La–O": 16}}, "neighbours_Å": "O 1.77, O 1.90, O 2.03, O 2.06, O 2.20, O 2.57", "guest's_Bader_charge_e": 2.73, "cell's_moment_μB": 0, "lowest_empty_level": {"over_the_film's_valence_edge_eV": 1.93, "share_on_the_guest": 0.62}, "film's_strain_energy_eV": 16.41, "atoms_within_3.6_Å_of_the_guest_xyz": "O 1.12 0.90 1.03; O -1.63 -0.42 0.89; O 1.06 -0.03 -1.73; O -0.88 1.64 -0.89; O -0.88 -1.66 -1.15; O 0.61 -1.70 1.83; Al 0.17 -1.30 -2.57; Al 2.75 -0.01 -1.02; Al -1.91 -2.26 0.31; O 2.59 -1.52 -0.05; La -0.08 3.12 1.03; La -3.27 0.56 -0.76; La -1.04 -1.02 3.26"}, "hops": [{"top_eV": 2.88, "neighbours_at_the_top_Å": "O 1.83, O 1.92, O 1.93, O 1.99, O 2.14, O 2.55", "next_site_eV": 1.64, "neighbours_there_Å": "O 1.88, O 1.93, O 1.93, O 2.01, O 2.13, O 2.32", "guest_moves_Å": 2.3, "film's_largest_move_Å": 1.6, "lesser_sites_passed": 4}, {"top_eV": 5.28, "neighbours_at_the_top_Å": "O 1.77, O 1.90, O 2.03, O 2.06, O 2.20, O 2.57", "next_site_eV": 3.4, "neighbours_there_Å": "O 1.92, O 1.92, O 1.94, O 1.96, O 2.00, O 2.36", "guest_moves_Å": 3.2, "film's_largest_move_Å": 2.0, "lesser_sites_passed": 3}, {"top_eV": 5.04, "neighbours_at_the_top_Å": "O 1.83, O 1.87, O 1.88, O 2.12, O 2.23, O 2.77", "next_site_eV": 2.89, "neighbours_there_Å": "O 1.83, O 1.92, O 1.94, O 1.99, O 2.10, O 2.45", "guest_moves_Å": 2.5, "film's_largest_move_Å": 2.1, "lesser_sites_passed": 3}, {"top_eV": 3.72, "neighbours_at_the_top_Å": "O 1.85, O 1.90, O 1.92, O 2.03, O 2.08, O 2.89", "next_site_eV": 3.09, "neighbours_there_Å": "O 1.88, O 1.93, O 1.93, O 1.98, O 2.08, O 2.30", "guest_moves_Å": 1.4, "film's_largest_move_Å": 1.2, "lesser_sites_passed": 1}, {"top_eV": 4.74, "top_is": "the highest point of a pull or a band, as no saddle converged", "neighbours_at_the_top_Å": "O 1.81, O 1.94, O 2.04, O 2.06, O 2.12, O 2.22", "next_site_eV": 2.74, "neighbours_there_Å": "O 1.84, O 1.88, O 1.90, O 2.04, O 2.14, O 2.31", "guest_moves_Å": 1.3, "film's_largest_move_Å": 1.4, "lesser_sites_passed": 1}, {"top_eV": 4.17, "top_is": "a site with next to no barrier beside it", "neighbours_at_the_top_Å": "O 1.86, O 1.87, O 2.00, O 2.03, O 2.19, O 2.23", "next_site_eV": 4.17, "neighbours_there_Å": "O 1.86, O 1.87, O 2.00, O 2.03, O 2.19, O 2.23", "guest_moves_Å": 1.0, "film's_largest_move_Å": 1.4}], "film's_bonds_changed_at_the_end": {"broken": {"Al–O": 4, "La–O": 18}, "made": {"Al–O": 4, "La–O": 19}}, "lasting_change_in_the_film_eV": -1.51}}}, "run_times": ["further relaxations at one charge, in r²SCAN at the searches' cutoff, in our DFT code, 2 runs (106 atoms): 87 to 95 s each on one H100.", "a stretch of the search for hops, in r²SCAN at the searches' cutoff, in our DFT code, 8 runs (106 atoms): 337 to 967 s each on one H100.", "searches for saddles and their ends with a learned potential, and not DFT, 8 runs (106 atoms): 379 to 1,015 s each on one shared H100.", "saddles from proposed paths, in r²SCAN at the searches' cutoff, in our DFT code, 4 runs (106 atoms): 68 to 411 s each on one H100.", "relaxations of the film with the guest taken out, in r²SCAN at the searches' cutoff, in our DFT code, 4 runs (105 atoms): 535 to 901 s each on 4 vCPUs (AMD EPYC 9755).", "single points in r²SCAN, with the search for lower states, in our DFT code, 10 runs (105 to 106 atoms): 97 to 838 s each on 8 vCPUs (AMD EPYC 9755).", "single points in r²SCAN, then r²SCAN+rVV10, then PBEsol, with the search for lower states, in our DFT code, 4 runs (106 atoms): 176 to 224 s each on 8 vCPUs (AMD EPYC 9755).", "single points in HSE06, then DD-PBE0, with the search for lower states, in our DFT code, 4 runs (106 atoms): 23 to 30 s each on one H100."]}